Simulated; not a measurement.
{"formula": "BaLa4Ti4O15", "space_group": "P-3c1", "property": "relaxed structure and formation energy", "method": {"name": "r²SCAN", "program": "dft", "known_error": "On oxides and halides in our tests, it missed measured formation enthalpies by 0.07 eV per atom and volumes by 1% on average. Its competing phases and elements may have used any of our builds. Put on one zero, their energies agreed within 0.13 meV per atom in nine of ten, but about one magnetic run in fifty ended in another state."}, "notes": ["A learned potential took the relaxation's first steps, and DFT finished it. No distortion of lower symmetry was looked for, except any that an order of spins or orbitals brings, so the crystal may be unstable against one.", "The hull is built from a list of measured and predicted phases of these elements, in the same method. Most of those were relaxed by a learned potential and then loosely by DFT, which in a few left the potential's cell as it was.", "In our tests the cohesive energies of 22 transition metals missed by 0.4 eV per atom on average, and a compound carries its elements' errors in proportion.", "A label such as La1 counts that element's sites, in the structure's order.", "The formation energy is relative to bcc Ba, double hcp La, ω-Ti (lower in r²SCAN than its usual form) and O₂ molecules.", "The relaxed crystal is itself among the listed phases, one from the Materials Project.", "In a wide-gap oxide of Ti, V, Nb, Ta, Mo or W, the gap in r²SCAN is typically 0 to 15% below the measured edge of absorption, by our tests."], "structure": {"cell": {"a": 5.586, "c": 22.044}, "sites": [["Ba", "2a", 0, 0, 0.25], ["La", "4d", "1/3", "2/3", 0.0401], ["La", "4d", "1/3", "2/3", 0.3579], ["Ti", "4c", 0, 0, 0.0889], ["Ti", "4d", "1/3", "2/3", 0.1977], ["O", "6f", 0.4764, 0, 0.25], ["O", "12g", 0.1054, 0.3392, 0.4476], ["O", "12g", 0.1161, 0.3423, 0.6471]], "relaxed_in": "r²SCAN", "before_relaxation": {"source": "a calculated one from the Alexandria database", "space_group": "P-3c1", "cell": {"a": 5.63, "c": 22.181}, "sites": [["Ba", "2a", 0, 0, 0.25], ["La", "4d", "1/3", "2/3", 0.0402], ["La", "4d", "1/3", "2/3", 0.3589], ["Ti", "4c", 0, 0, 0.0886], ["Ti", "4d", "1/3", "2/3", 0.1978], ["O", "6f", 0.475, 0, 0.25], ["O", "12g", 0.0998, 0.3392, 0.4477], ["O", "12g", 0.1104, 0.3427, 0.6468]]}}, "values": {"formation_energy_eV_per_atom": -3.587, "energy_above_hull_meV_per_atom": 20, "cohesive_energy_eV_per_atom": 6.88, "band_gap_eV": 3.12, "gap_is_direct": true, "least_direct_gap_eV": 3.12, "density_g_per_cm3": 6.27, "volume_Å3_per_atom": 12.41, "magnetic_order": "none", "dimensions_of_bonding": 3, "is_polar": false, "nearest_neighbours_Å": {"Ti–O": 1.86, "La–O": 2.45, "Ba–O": 2.66}, "neighbours": {"Ba": "12 O (3 at 2.66, 6 at 2.82 and 3 at 2.92 Å) [BaO₁₂ cuboctahedron]", "La1": "9 O (3 at 2.45, 3 at 2.61 and 3 at 2.85 Å) [3 more O at 3.16 Å]", "La2": "12 O (6 at 2.49 to 2.56 and 6 at 2.88 to 3.10 Å) [distorted LaO₁₂ cuboctahedron]", "Ti1": "6 O (3 at 1.86 and 3 at 2.12 Å) [TiO₆ octahedron, uneven bonds, angles 83 to 103°]", "Ti2": "6 O (3 at 1.95 and 3 at 1.99 Å) [TiO₆ octahedron, angles 86 to 94°]", "O1": "2 Ti at 1.99 Å (172° apart), 2 Ba at 2.66 and 2.92 Å and 2 La at 2.88 Å", "O2": "1 Ti at 1.86 Å and 3 La (1 at 2.45, 1 at 2.56 and 1 at 2.61 Å)", "O3": "2 Ti at 1.95 and 2.12 Å (162° apart), 3 La (1 at 2.49, 1 at 2.85 and 1 at 3.10 Å) and 1 Ba at 2.82 Å"}, "shortest_distances_of_other_pairs_Å": {"La–Ti": 3.4, "Ba–Ti": 3.42, "La–La": 3.68, "Ti–Ti": 3.92}, "lowest_mixture_of_other_formulas": [{"formula": "BaLa2Ti3O10", "space_group": "P2_1/m", "share_of_atoms": 0.667, "formation_energy_eV_per_atom": -3.571, "structure_is_by_analogy": true}, {"formula": "La2TiO5", "space_group": "Pnma", "share_of_atoms": 0.333, "formation_energy_eV_per_atom": -3.678, "structure_is_from": "the Materials Project"}], "energy_above_that_mixture_meV_per_atom": 20}, "measured": ["Measured: band gap 3.85 eV (powder, diffuse reflectance onset)."], "notes_on_the_results": {"notes": ["Through its 12 O, Ba shares faces with 6 La and 8 Ti, and corners with 6 Ba and 6 La. Through its 9 O, La1 shares faces with 4 La and 1 Ti, edges with 3 La and 3 Ti, and corners with 3 Ba and 3 Ti. Through its 12 O, La2 shares faces with 3 Ba, 4 La and 7 Ti, and corners with 9 La. Through its 6 O, Ti1 shares faces with 1 Ba and 3 La, edges with 3 La, and corners with 3 La and 3 Ti (Ti–O–Ti 162°). Through its 6 O, Ti2 shares faces with 3 Ba and 5 La, and corners with 6 Ti (Ti–O–Ti 162 to 172°).", "Another structure of this formula, one from the Materials Project in space group P3c1, lies 9 meV per atom below the crystal. That structure has a formation energy of −3.596 eV per atom and 12.7 Å³ per atom, and is listed with 48 atoms in its primitive cell. On its own mesh of k-points, that structure's gap is 3.4 eV in r²SCAN.", "No moments survive from a start with parallel spins.", "The band gap is direct, at Γ."]}, "run_times": {"relaxation_and_ground_state": ["The learned potential PET-MAD, first guess at the structure, which DFT may not use (48 atoms): 9 s on 4 vCPUs (AMD EPYC).", "r²SCAN single point, 2 runs (48 atoms): 9 s (98 k-points) and 11 s (16 k-points, spin-polarised) on 16 vCPUs.", "r²SCAN relaxation (48 atoms, 16 k-points, 7 steps): 15 s on 16 vCPUs (Intel Xeon).", "r²SCAN single point with band energies, 2 runs (48 atoms, 16 k-points): 7 s (bands at 10 k-points) and 14 s (bands at 33 k-points) on 16 vCPUs.", "Together these used 16 vCPU-minutes."]}}